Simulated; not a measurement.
{"material": "Pd on BeTe(110)", "family": "semiconductors under one contact", "design": {"semiconductor": "BeTe", "face": "(110)", "contact": "Pd"}, "name": "Pd on BeTe(110)", "semiconductor": "BeTe", "semiconductor_face": "(110)", "contact": "Pd", "contact_structure": "fcc", "contact_space_group": "Fm-3m", "spin": "none, so any magnetic order is left out", "terminating_element": null, "segregated_element": null, "method": "Periodic cells of alternating semiconductor and contact, each with two interfaces and its own orientation of the contact, which takes the strain. The learned potential PET-MAD chose each cell's endings and arrangement. Our DFT code then relaxed all but the semiconductor's middle in r²SCAN (PAW, 480 eV). A barrier joins r²SCAN's Fermi level to the bulk's HSE06 band edges through the electrostatic potential in that middle, with spin–orbit coupling in the valence edge. It and the interface energy are means of the cell's two interfaces. The interface energy is against the bulk semiconductor and the strained contact, whose strain energy is the learned potential's, at the chemical potentials given, which are in the middle of any range that is left free, and against the pure element for any added atoms. That with no reservoir has each cell at the potentials that favour it least, of those that the two crystals allow. A relaxation has settled once its forces are under 0.12 eV/Å and the next step promises under 0.03 eV, or once they are under 0.35 eV/Å and two steps have gained under 0.03 eV.", "check_against_measurements": {"summary": "The calculated electron barriers were compared with 84 published values, for cleanly laid metals and a few silicides on 16 semiconductors, and their difference between two semiconductors under one contact was 0.42 eV off (root mean square), or 0.38 eV without two partly finished cases. Diamond, SiC, GaN and ZnO were then set aside, as their barriers had been 0.6 to 1.2 eV off in separate checks of changing the contact, and on the other eleven it was 0.30 eV off, against 0.58 eV for predicting none, with barriers that were 0.16 eV too low on average, and nearly 0.4 eV on ZnS, ZnTe and CdTe. The difference between two contacts on one III–V crystal was worse than predicting none, and so was that between two nitrides or other such compounds on Si or Ge. On Ge, counting a later comparison, six of the seven contacts that were calculated under 0.35 eV measure 0.49 to 0.60. The ordered alloys, InAs, GaSb, AlSb, AlP, BP, BAs, BeTe, CdSe, the polar faces of CdS, compound contacts on any of these but Si and Ge, hole barriers, interface energies and the effect of changing the face are unchecked.", "properties": {"electron barrier": {"bar": "missed, with an error in a change of 0.42 eV, against a bar of 0.40 and 1.50 for predicting no change, once two partly finished cases are counted", "least_change_taken_as_resolved": "0.45 eV"}}, "failed": {"a barrier's change between two contacts on one III–V crystal": "an error in a change of 0.22 eV, against a bar of 0.40 and 0.17 for predicting no change", "a barrier's change between two nitrides or other such compounds on Si or Ge": "an error in a change of 0.36 eV, against a bar of 0.40 and 0.26 for predicting no change"}}, "notes": ["every interface is clean and at 0 K; the search lets the outer 3 to 4 Å of each crystal mix, which for a reactive metal can take up most or all of the contact, as that may be only 11 Å thick", "the search is short and can miss the lowest arrangement, and the barriers have no image lowering or band bending", "the k-mesh is shifted to leave out the zone's centre, so states at a band's very edge aren't sampled; a negative barrier means that the Fermi level lies in the band, and its size is rough", "VASP supplied the band edges' small steps from the k-mesh to the true extrema, and the spin–orbit shift"], "caution": "Some of these results are doubtful; see the notes after them.", "electron_barrier_eV": 1.9, "hole_barrier_eV": 0.51, "hse06_band_gap_eV": 2.41, "interface_energy_J_per_m2": -0.47, "interface_energy_with_no_reservoir_J_per_m2": -0.36, "values_are": "means over the cells", "cells_without_a_result": 0, "barrier_standard_error_eV": 0.08, "barrier_standard_error_is": "from the difference between a cell's two interfaces", "chemical_potentials_against_the_elements_eV": {"Be": -0.47, "Te": -0.47, "Pd": 0.0}, "cells": [{"contact_face": "(100)", "contact_strains_percent": [2.4, -3.5], "area_angstrom2": 45.3, "formula": "Be30Pd42Te28", "electron_barrier_eV": 2.09, "hole_barrier_eV": 0.32, "interface_energy_J_per_m2": -0.53, "rough_electron_barriers_at_the_semiconductors_upper_and_lower_faces_from_the_field_in_its_middle_eV": [2.42, 1.77], "k_mesh": [6, 4, 1], "largest_force_eV_per_angstrom": 0.072, "relaxation_settled": true, "thickest_mixed_layer_angstrom": 3.9, "contact_atoms": 42, "contact_atoms_over_3.6_angstrom_from_the_semiconductors": 13, "structure_from_the_learned_potential": {"lattice_angstrom": [[0.0, 5.66, 0.0], [-8.005, 0.0, 0.0], [1.746, -1.982, 41.807]], "species": ["Pd", "Pd", "Pd", "Pd", "Pd", "Pd", "Be", "Be", "Be", "Be", "Pd", "Pd", "Pd", "Pd", "Pd", "Te", "Te", "Te", "Te", "Be", "Be", "Be", "Be", "Te", "Te", "Te", "Te", "Be", "Be", "Te", "Te", "Be", "Be", "Te", "Te", "Be", "Be", "Te", "Te", "Be", "Be", "Te", "Te", "Be", "Be", "Te", "Te", "Be", "Be", "Te", "Te", "Be", "Be", "Te", "Te", "Be", "Be", "Be", "Be", "Te", "Te", "Te", "Te", "Te", "Pd", "Pd", "Te", "Pd", "Pd", "Pd", "Pd", "Pd", "Be", "Be", "Be", "Be", "Pd", "Pd", "Pd", "Pd", "Pd", "Pd", "Pd", "Pd", "Pd", "Pd", "Pd", "Pd", "Pd", "Pd", "Pd", "Pd", "Pd", "Pd", "Pd", "Pd", "Pd", "Pd", "Pd", "Pd"], "cartesian_positions_angstrom": [[-7.096, 0.5, -15.909], [-7.068, 3.384, -15.778], [-4.415, 0.451, -15.704], [-4.416, 3.305, -15.636], [-1.729, 0.491, -15.681], [-1.703, 3.284, -15.569], [-5.846, 1.841, -14.553], [-3.061, 4.692, -14.438], [-3.086, 1.811, -14.414], [-0.362, 4.89, -14.416], [-5.969, 5.038, -13.749], [-7.968, 1.82, -13.714], [-2.03, 0.204, -12.802], [-2.164, 3.017, -12.622], [-4.631, 1.704, -12.698], [-7.864, 4.252, -12.054], [-4.226, 4.445, -11.94], [-2.006, 1.465, -10.1], [-6.011, 1.477, -10.054], [-7.986, 5.74, -9.948], [-4.04, 5.785, -9.806], [-1.987, 2.839, -8.018], [-6.009, 2.826, -8.023], [0.002, 4.253, -8.009], [-3.996, 4.225, -7.969], [-6.004, 1.415, -6.004], [-2.001, 1.415, -6.004], [-4.002, 0.0, -6.004], [0.0, 0.0, -6.004], [-4.002, 4.245, -4.002], [0.0, 4.245, -4.002], [-2.001, 2.83, -4.002], [-6.004, 2.83, -4.002], [-2.001, 1.415, -2.001], [-6.004, 1.415, -2.001], [0.0, 0.0, -2.001], [-4.002, 0.0, -2.001], [0.0, 4.245, 0.0], [-4.002, 4.245, 0.0], [-6.004, 2.83, 0.0], [-2.001, 2.83, 0.0], [-6.004, 1.415, 2.001], [-2.001, 1.415, 2.001], [-4.002, 0.0, 2.001], [0.0, 0.0, 2.001], [-4.002, 4.245, 4.002], [0.0, 4.245, 4.002], [-2.001, 2.83, 4.002], [-6.004, 2.83, 4.002], [-2.001, 1.415, 6.004], [-6.004, 1.415, 6.004], [0.0, 0.0, 6.004], [-4.002, 0.0, 6.004], [-4.006, 4.247, 7.971], [-8.008, 4.271, 8.039], [-1.998, 2.824, 8.036], [-6.016, 2.823, 8.036], [-4.011, 5.762, 9.934], [-0.008, 5.782, 10.048], [-2.018, 1.489, 10.062], [-6.004, 1.489, 10.066], [-4.012, 4.086, 11.771], [-0.01, 4.362, 12.167], [-2.081, 1.533, 13.856], [-5.787, 4.487, 13.6], [-2.24, 4.487, 13.602], [-5.942, 1.534, 13.869], [-0.011, 0.011, 14.695], [-4.019, 4.157, 15.672], [-4.008, 1.313, 15.639], [-6.658, 3.079, 15.821], [-1.385, 3.066, 15.824], [-6.056, 5.387, 16.112], [-1.973, 5.378, 16.108], [-4.012, 2.741, 17.51], [-4.014, 5.49, 17.527], [-0.011, 5.397, 17.462], [-8.016, 2.523, 18.018], [-2.367, 1.271, 17.938], [-5.663, 4.125, 18.12], [-5.66, 1.275, 17.934], [-2.364, 4.125, 18.122], [-6.682, 2.762, 20.233], [-4.013, 2.707, 19.937], [-1.35, 2.757, 20.234], [-6.723, 5.618, 20.118], [-4.009, 5.574, 19.952], [-1.301, 5.614, 20.12], [-5.318, 1.329, 22.044], [-2.692, 1.325, 22.068], [-8.026, 1.33, 22.135], [-5.321, 4.187, 22.045], [-2.694, 4.178, 22.069], [-8.024, 4.204, 22.147], [-3.988, 5.609, 24.036], [-1.341, 5.586, 24.123], [-6.674, 5.617, 24.053], [-4.001, 2.748, 24.02], [-1.34, 2.73, 24.121], [-6.694, 2.742, 24.037]]}, "structure_relaxed_in_r2scan": {"lattice_angstrom": [[0.0, 5.66, 0.0], [-8.005, 0.0, 0.0], [1.735, -1.958, 41.79]], "species": ["Pd", "Pd", "Pd", "Pd", "Pd", "Pd", "Be", "Be", "Be", "Be", "Pd", "Pd", "Pd", "Pd", "Pd", "Te", "Te", "Te", "Te", "Be", "Be", "Be", "Be", "Te", "Te", "Te", "Te", "Be", "Be", "Te", "Te", "Be", "Be", "Te", "Te", "Be", "Be", "Te", "Te", "Be", "Be", "Te", "Te", "Be", "Be", "Te", "Te", "Be", "Be", "Te", "Te", "Be", "Be", "Te", "Te", "Be", "Be", "Be", "Be", "Te", "Te", "Te", "Te", "Te", "Pd", "Pd", "Te", "Pd", "Pd", "Pd", "Pd", "Pd", "Be", "Be", "Be", "Be", "Pd", "Pd", "Pd", "Pd", "Pd", "Pd", "Pd", "Pd", "Pd", "Pd", "Pd", "Pd", "Pd", "Pd", "Pd", "Pd", "Pd", "Pd", "Pd", "Pd", "Pd", "Pd", "Pd", "Pd"], "cartesian_positions_angstrom": [[-7.086, 0.5, -15.918], [-7.063, 3.378, -15.779], [-4.406, 0.429, -15.716], [-4.4, 3.29, -15.638], [-1.726, 0.487, -15.685], [-1.692, 3.259, -15.564], [-5.823, 1.828, -14.601], [-3.026, 4.673, -14.456], [-3.118, 1.796, -14.412], [-0.36, 4.889, -14.441], [-5.962, 5.008, -13.734], [-7.936, 1.814, -13.689], [-2.01, 0.212, -12.835], [-2.176, 2.992, -12.636], [-4.722, 1.805, -12.672], [-7.876, 4.224, -12.053], [-4.182, 4.492, -11.938], [-2.019, 1.457, -10.083], [-6.016, 1.471, -10.061], [-8.0, 5.728, -9.96], [-4.05, 5.764, -9.793], [-1.99, 2.835, -8.008], [-6.016, 2.823, -8.012], [-0.001, 4.255, -8.019], [-4.004, 4.222, -7.962], [-6.004, 1.415, -6.004], [-2.001, 1.415, -6.004], [-4.002, 0.0, -6.004], [0.0, 0.0, -6.004], [-4.002, 4.245, -4.002], [0.0, 4.245, -4.002], [-2.001, 2.83, -4.002], [-6.004, 2.83, -4.002], [-2.001, 1.415, -2.001], [-6.004, 1.415, -2.001], [0.0, 0.0, -2.001], [-4.002, 0.0, -2.001], [0.0, 4.245, 0.0], [-4.002, 4.245, 0.0], [-6.004, 2.83, 0.0], [-2.001, 2.83, 0.0], [-6.004, 1.415, 2.001], [-2.001, 1.415, 2.001], [-4.002, 0.0, 2.001], [0.0, 0.0, 2.001], [-4.002, 4.245, 4.002], [0.0, 4.245, 4.002], [-2.001, 2.83, 4.002], [-6.004, 2.83, 4.002], [-2.001, 1.415, 6.004], [-6.004, 1.415, 6.004], [0.0, 0.0, 6.004], [-4.002, 0.0, 6.004], [-4.008, 4.244, 7.971], [-8.009, 4.269, 8.056], [-1.997, 2.837, 8.024], [-6.018, 2.836, 8.025], [-4.011, 5.747, 9.922], [-0.01, 5.781, 10.055], [-2.023, 1.468, 10.028], [-6.0, 1.467, 10.029], [-4.012, 4.061, 11.686], [-0.01, 4.302, 12.111], [-2.001, 1.5, 13.917], [-5.767, 4.49, 13.543], [-2.258, 4.492, 13.544], [-6.021, 1.5, 13.926], [-0.011, -0.102, 14.72], [-4.013, 4.125, 15.64], [-4.008, 1.287, 15.626], [-6.658, 3.105, 15.846], [-1.371, 3.098, 15.844], [-6.019, 5.389, 16.119], [-2.005, 5.387, 16.118], [-4.012, 2.722, 17.471], [-4.012, 5.482, 17.487], [-0.01, 5.3, 17.453], [-8.014, 2.394, 18.049], [-2.375, 1.263, 17.918], [-5.627, 4.124, 18.127], [-5.648, 1.264, 17.915], [-2.396, 4.121, 18.123], [-6.671, 2.787, 20.239], [-4.013, 2.686, 19.94], [-1.363, 2.782, 20.237], [-6.726, 5.639, 20.114], [-4.01, 5.572, 19.968], [-1.302, 5.631, 20.118], [-5.325, 1.338, 22.033], [-2.688, 1.337, 22.052], [-8.025, 1.337, 22.113], [-5.328, 4.198, 22.034], [-2.687, 4.186, 22.056], [-8.021, 4.222, 22.127], [-3.983, 5.616, 23.992], [-1.339, 5.594, 24.106], [-6.684, 5.629, 24.046], [-3.988, 2.753, 23.998], [-1.336, 2.733, 24.104], [-6.697, 2.756, 24.017]]}}, {"contact_face": "(110)", "contact_strains_percent": [-3.5, -3.5], "area_angstrom2": 90.6, "formula": "Be56Pd83Te55", "electron_barrier_eV": 1.74, "hole_barrier_eV": 0.67, "interface_energy_J_per_m2": -0.69, "depth_of_the_deepest_atom_whose_bonding_differs_from_the_bulks_angstrom": 6.0, "k_mesh": [4, 2, 1], "largest_force_eV_per_angstrom": 0.102, "relaxation_settled": true, "thickest_mixed_layer_angstrom": 8.5, "contact_atoms": 83, "contact_atoms_over_3.6_angstrom_from_the_semiconductors": 7, "structure_from_the_learned_potential": {"lattice_angstrom": [[8.005, 0.0, 0.0], [0.0, 11.32, 0.0], [-3.915, 0.88, 40.053]], "species": ["Be", "Pd", "Pd", "Pd", "Pd", "Pd", "Pd", "Pd", "Pd", "Be", "Be", "Pd", "Be", "Pd", "Pd", "Pd", "Pd", "Te", "Pd", "Te", "Pd", "Pd", "Pd", "Pd", "Be", "Pd", "Pd", "Pd", "Te", "Be", "Pd", "Te", "Pd", "Pd", "Pd", "Be", "Pd", "Te", "Pd", "Te", "Te", "Be", "Te", "Pd", "Be", "Te", "Be", "Be", "Be", "Te", "Te", "Te", "Te", "Te", "Te", "Te", "Be", "Be", "Be", "Be", "Te", "Te", "Te", "Te", "Be", "Be", "Be", "Be", "Te", "Te", "Te", "Te", "Be", "Be", "Be", "Be", "Te", "Te", "Te", "Te", "Be", "Be", "Be", "Be", "Te", "Te", "Te", "Te", "Be", "Be", "Be", "Be", "Te", "Te", "Te", "Te", "Be", "Be", "Be", "Be", "Te", "Te", "Te", "Te", "Be", "Be", "Be", "Be", "Te", "Te", "Te", "Te", "Be", "Be", "Be", "Be", "Be", "Be", "Te", "Be", "Be", "Te", "Te", "Te", "Te", "Te", "Be", "Te", "Te", "Pd", "Pd", "Pd", "Be", "Pd", "Pd", "Pd", "Pd", "Pd", "Pd", "Te", "Be", "Pd", "Be", "Pd", "Te", "Pd", "Pd", "Pd", "Be", "Pd", "Pd", "Pd", "Pd", "Pd", "Te", "Be", "Pd", "Be", "Pd", "Pd", "Pd", "Pd", "Pd", "Pd", "Pd", "Pd", "Be", "Pd", "Pd", "Pd", "Pd", "Pd", "Pd", "Pd", "Pd", "Pd", "Pd", "Pd", "Pd", "Pd", "Pd", "Pd", "Pd", "Pd", "Pd", "Pd", "Pd", "Pd", "Pd", "Pd", "Pd", "Pd", "Pd", "Pd"], "cartesian_positions_angstrom": [[1.606, 1.565, -16.553], [2.426, 10.326, -16.31], [5.118, 2.843, -16.34], [0.563, 4.148, -16.246], [3.241, 7.78, -16.387], [6.852, 9.163, -16.497], [4.129, 5.315, -16.377], [5.926, 0.315, -16.33], [7.879, 6.71, -16.327], [0.982, 8.639, -15.664], [2.081, 5.956, -15.523], [-0.157, 1.875, -14.945], [5.444, 7.189, -15.438], [6.358, 5.116, -14.889], [4.658, 9.378, -14.779], [3.578, 0.955, -14.819], [2.484, 3.463, -14.578], [6.732, 10.815, -13.998], [1.286, 10.921, -14.006], [5.118, 3.126, -13.826], [7.266, 8.182, -14.042], [2.182, 8.128, -13.89], [0.778, 5.786, -13.694], [3.763, 5.812, -13.666], [1.469, 1.794, -13.401], [7.573, 3.534, -12.61], [4.127, 8.067, -11.852], [6.218, 6.172, -12.418], [3.603, 10.518, -12.67], [0.28, 7.487, -12.11], [3.371, 1.973, -12.078], [2.169, 4.421, -11.954], [7.763, 0.785, -11.899], [1.359, 9.494, -11.628], [6.646, 9.43, -11.612], [6.158, 4.363, -10.973], [4.193, 5.59, -10.499], [5.818, 1.968, -10.453], [0.141, 5.621, -10.498], [6.111, 7.391, -10.063], [2.094, 7.494, -10.104], [0.127, 10.652, -10.176], [1.774, 1.246, -10.069], [4.01, 1.518, -8.272], [6.002, 2.883, -8.062], [3.961, 4.318, -8.134], [1.928, 2.805, -8.079], [2.054, 8.607, -7.912], [5.964, 8.614, -7.82], [8.007, 4.287, -8.082], [4.035, 10.004, -8.062], [7.986, 9.894, -7.916], [6.004, 7.075, -6.004], [6.004, 1.415, -6.004], [2.001, 7.075, -6.004], [2.001, 1.415, -6.004], [0.0, 0.0, -6.004], [0.0, 5.66, -6.004], [4.002, 0.0, -6.004], [4.002, 5.66, -6.004], [0.0, 9.905, -4.002], [0.0, 4.245, -4.002], [4.002, 9.905, -4.002], [4.002, 4.245, -4.002], [2.001, 2.83, -4.002], [2.001, 8.49, -4.002], [6.004, 2.83, -4.002], [6.004, 8.49, -4.002], [2.001, 1.415, -2.001], [2.001, 7.075, -2.001], [6.004, 1.415, -2.001], [6.004, 7.075, -2.001], [4.002, 5.66, -2.001], [4.002, 0.0, -2.001], [0.0, 5.66, -2.001], [0.0, 0.0, -2.001], [4.002, 4.245, 0.0], [4.002, 9.905, 0.0], [0.0, 4.245, 0.0], [0.0, 9.905, 0.0], [6.004, 8.49, 0.0], [6.004, 2.83, 0.0], [2.001, 8.49, 0.0], [2.001, 2.83, 0.0], [6.004, 7.075, 2.001], [6.004, 1.415, 2.001], [2.001, 7.075, 2.001], [2.001, 1.415, 2.001], [0.0, 0.0, 2.001], [0.0, 5.66, 2.001], [4.002, 0.0, 2.001], [4.002, 5.66, 2.001], [0.0, 9.905, 4.002], [0.0, 4.245, 4.002], [4.002, 9.905, 4.002], [4.002, 4.245, 4.002], [2.001, 2.83, 4.002], [2.001, 8.49, 4.002], [6.004, 2.83, 4.002], [6.004, 8.49, 4.002], [2.001, 1.415, 6.004], [2.001, 7.075, 6.004], [6.004, 1.415, 6.004], [6.004, 7.075, 6.004], [4.002, 5.66, 6.004], [4.002, 0.0, 6.004], [0.0, 5.66, 6.004], [0.0, 0.0, 6.004], [4.001, 9.956, 8.006], [7.979, 9.891, 8.008], [4.043, 4.207, 8.016], [7.99, 4.227, 8.013], [2.019, 8.546, 7.97], [2.009, 2.888, 7.954], [6.022, 2.774, 8.056], [5.961, 8.455, 8.023], [3.975, 0.161, 9.993], [-0.042, 11.434, 9.877], [2.041, 6.96, 9.861], [4.102, 5.629, 9.984], [7.944, 5.721, 9.934], [1.935, 1.519, 9.996], [5.993, 7.112, 10.04], [6.005, 1.508, 10.167], [4.149, 9.718, 11.712], [0.192, 9.948, 12.082], [2.07, 7.544, 12.137], [3.909, 4.348, 12.344], [-0.024, 4.842, 12.294], [6.181, 2.928, 12.552], [1.722, 2.872, 12.371], [2.491, 0.301, 12.478], [6.02, 0.713, 14.681], [5.981, 9.988, 13.552], [0.028, 7.462, 13.289], [7.91, 0.856, 13.508], [2.323, 9.141, 13.608], [2.688, 6.331, 13.914], [4.149, 1.917, 14.038], [5.241, 7.248, 13.985], [3.997, 10.952, 14.134], [4.875, 4.753, 14.908], [6.158, -1.274, 16.239], [7.989, 5.345, 15.028], [1.328, 2.502, 14.952], [8.09, 9.753, 15.061], [6.692, 2.797, 15.29], [2.213, 11.428, 15.407], [7.813, 7.582, 15.668], [4.277, 9.102, 15.562], [1.854, 8.086, 16.254], [3.461, 2.932, 16.517], [5.917, 6.872, 16.438], [4.72, 0.433, 16.475], [2.548, 5.486, 16.607], [6.683, 4.587, 16.91], [7.54, 0.595, 16.721], [1.056, 10.221, 17.118], [0.733, 3.509, 17.356], [7.329, 8.889, 17.692], [0.257, 6.23, 17.717], [2.044, 1.136, 17.935], [3.094, 10.014, 17.862], [5.807, 2.457, 17.899], [3.835, 7.476, 17.966], [4.722, 4.903, 17.959], [6.402, 11.287, 18.53], [7.022, 4.369, 19.36], [3.301, 3.049, 19.367], [7.898, 1.841, 19.422], [6.111, 6.879, 19.283], [2.37, 5.52, 19.341], [5.245, 9.408, 19.282], [1.57, 8.124, 19.263], [4.325, 0.605, 19.328], [0.674, 10.646, 19.325], [4.702, 4.97, 20.75], [1.13, 3.703, 20.941], [5.62, 2.483, 20.775], [3.81, 7.486, 20.743], [0.262, 6.22, 20.815], [2.947, 10.025, 20.735], [7.41, 8.742, 20.745], [2.083, 1.205, 20.895], [6.503, 11.292, 20.838], [2.534, 5.625, 22.257], [6.809, 4.277, 22.406], [3.493, 3.114, 22.32], [1.616, 8.111, 22.217], [6.022, 6.819, 22.16], [0.684, 10.626, 22.231], [5.174, 9.398, 22.117], [7.741, 1.829, 22.358], [4.37, 0.659, 22.367]]}, "structure_relaxed_in_r2scan": {"lattice_angstrom": [[8.005, 0.0, 0.0], [0.0, 11.32, 0.0], [-3.928, 1.003, 40.081]], "species": ["Be", "Pd", "Pd", "Pd", "Pd", "Pd", "Pd", "Pd", "Pd", "Be", "Be", "Pd", "Be", "Pd", "Pd", "Pd", "Pd", "Te", "Pd", "Te", "Pd", "Pd", "Pd", "Pd", "Be", "Pd", "Pd", "Pd", "Te", "Be", "Pd", "Te", "Pd", "Pd", "Pd", "Be", "Pd", "Te", "Pd", "Te", "Te", "Be", "Te", "Pd", "Be", "Te", "Be", "Be", "Be", "Te", "Te", "Te", "Te", "Te", "Te", "Te", "Be", "Be", "Be", "Be", "Te", "Te", "Te", "Te", "Be", "Be", "Be", "Be", "Te", "Te", "Te", "Te", "Be", "Be", "Be", "Be", "Te", "Te", "Te", "Te", "Be", "Be", "Be", "Be", "Te", "Te", "Te", "Te", "Be", "Be", "Be", "Be", "Te", "Te", "Te", "Te", "Be", "Be", "Be", "Be", "Te", "Te", "Te", "Te", "Be", "Be", "Be", "Be", "Te", "Te", "Te", "Te", "Be", "Be", "Be", "Be", "Be", "Be", "Te", "Be", "Be", "Te", "Te", "Te", "Te", "Te", "Be", "Te", "Te", "Pd", "Pd", "Pd", "Be", "Pd", "Pd", "Pd", "Pd", "Pd", "Pd", "Te", "Be", "Pd", "Be", "Pd", "Te", "Pd", "Pd", "Pd", "Be", "Pd", "Pd", "Pd", "Pd", "Pd", "Te", "Be", "Pd", "Be", "Pd", "Pd", "Pd", "Pd", "Pd", "Pd", "Pd", "Pd", "Be", "Pd", "Pd", "Pd", "Pd", "Pd", "Pd", "Pd", "Pd", "Pd", "Pd", "Pd", "Pd", "Pd", "Pd", "Pd", "Pd", "Pd", "Pd", "Pd", "Pd", "Pd", "Pd", "Pd", "Pd", "Pd", "Pd", "Pd"], "cartesian_positions_angstrom": [[1.53, 1.427, -16.76], [2.419, 10.301, -16.27], [5.178, 2.802, -16.409], [0.725, 3.963, -15.993], [3.238, 7.754, -16.428], [6.816, 9.041, -16.529], [4.226, 5.297, -16.472], [5.82, 0.171, -16.393], [7.904, 6.573, -16.328], [0.948, 8.565, -15.756], [2.131, 5.98, -15.531], [-0.482, 1.754, -15.007], [5.545, 7.126, -15.632], [6.395, 4.992, -14.827], [4.662, 9.322, -14.782], [3.485, 1.19, -15.017], [3.011, 3.974, -14.412], [6.845, 10.634, -14.087], [1.331, 11.182, -14.001], [5.356, 2.87, -13.83], [7.221, 8.001, -14.072], [2.027, 8.304, -13.904], [0.848, 5.789, -13.65], [4.079, 6.51, -13.996], [1.521, 2.286, -14.41], [7.703, 3.486, -12.562], [4.058, 8.188, -11.733], [6.203, 6.057, -12.38], [3.575, 10.588, -12.769], [0.275, 7.53, -12.09], [2.597, 1.928, -12.407], [2.213, 4.432, -11.888], [7.808, 0.744, -11.84], [1.368, 9.576, -11.58], [6.637, 9.368, -11.672], [6.21, 4.298, -10.932], [4.201, 5.604, -10.466], [5.894, 1.892, -10.375], [0.147, 5.614, -10.5], [6.094, 7.373, -10.069], [2.068, 7.517, -10.089], [-0.054, 10.644, -10.165], [1.84, 1.175, -10.008], [4.033, 1.484, -8.271], [6.075, 2.865, -8.085], [4.006, 4.302, -8.126], [1.949, 2.81, -8.086], [2.042, 8.603, -7.901], [5.954, 8.576, -7.846], [8.034, 4.298, -8.062], [4.022, 9.992, -8.039], [7.966, 9.878, -7.905], [6.004, 7.075, -6.004], [6.004, 1.415, -6.004], [2.001, 7.075, -6.004], [2.001, 1.415, -6.004], [0.0, 0.0, -6.004], [0.0, 5.66, -6.004], [4.002, 0.0, -6.004], [4.002, 5.66, -6.004], [0.0, 9.905, -4.002], [0.0, 4.245, -4.002], [4.002, 9.905, -4.002], [4.002, 4.245, -4.002], [2.001, 2.83, -4.002], [2.001, 8.49, -4.002], [6.004, 2.83, -4.002], [6.004, 8.49, -4.002], [2.001, 1.415, -2.001], [2.001, 7.075, -2.001], [6.004, 1.415, -2.001], [6.004, 7.075, -2.001], [4.002, 5.66, -2.001], [4.002, 0.0, -2.001], [0.0, 5.66, -2.001], [0.0, 0.0, -2.001], [4.002, 4.245, 0.0], [4.002, 9.905, 0.0], [0.0, 4.245, 0.0], [0.0, 9.905, 0.0], [6.004, 8.49, 0.0], [6.004, 2.83, 0.0], [2.001, 8.49, 0.0], [2.001, 2.83, 0.0], [6.004, 7.075, 2.001], [6.004, 1.415, 2.001], [2.001, 7.075, 2.001], [2.001, 1.415, 2.001], [0.0, 0.0, 2.001], [0.0, 5.66, 2.001], [4.002, 0.0, 2.001], [4.002, 5.66, 2.001], [0.0, 9.905, 4.002], [0.0, 4.245, 4.002], [4.002, 9.905, 4.002], [4.002, 4.245, 4.002], [2.001, 2.83, 4.002], [2.001, 8.49, 4.002], [6.004, 2.83, 4.002], [6.004, 8.49, 4.002], [2.001, 1.415, 6.004], [2.001, 7.075, 6.004], [6.004, 1.415, 6.004], [6.004, 7.075, 6.004], [4.002, 5.66, 6.004], [4.002, 0.0, 6.004], [0.0, 5.66, 6.004], [0.0, 0.0, 6.004], [4.005, 9.939, 7.988], [7.989, 9.884, 8.005], [4.042, 4.202, 8.018], [7.991, 4.219, 8.008], [2.022, 8.525, 7.98], [2.013, 2.879, 7.959], [6.022, 2.768, 8.056], [5.974, 8.456, 8.011], [3.989, 0.107, 9.98], [-0.01, 11.404, 9.893], [2.03, 6.96, 9.89], [4.09, 5.625, 9.986], [7.956, 5.713, 9.922], [1.952, 1.492, 9.977], [5.998, 7.098, 10.018], [6.013, 1.465, 10.154], [4.085, 9.642, 11.657], [0.188, 9.955, 12.096], [2.235, 7.703, 12.132], [3.898, 4.31, 12.37], [-0.037, 4.825, 12.266], [6.191, 2.912, 12.509], [1.684, 2.844, 12.333], [2.514, 0.296, 12.463], [6.034, 0.628, 14.72], [5.912, 10.002, 13.489], [0.055, 7.45, 13.28], [7.924, 0.822, 13.552], [2.275, 9.213, 13.711], [2.667, 6.406, 13.917], [4.168, 1.906, 14.047], [5.238, 7.268, 13.983], [3.966, 10.964, 14.199], [4.85, 4.804, 14.881], [6.128, -1.196, 16.384], [7.912, 5.271, 14.968], [1.267, 2.6, 14.935], [7.97, 9.734, 15.088], [6.609, 2.785, 15.252], [2.138, 11.512, 15.382], [7.873, 7.504, 15.617], [4.304, 9.121, 15.599], [1.839, 8.148, 16.275], [3.471, 2.966, 16.509], [5.941, 6.866, 16.424], [4.657, 0.469, 16.479], [2.566, 5.52, 16.678], [6.668, 4.586, 16.902], [7.523, 0.635, 16.713], [1.031, 10.264, 17.079], [0.7, 3.517, 17.346], [7.358, 8.85, 17.687], [0.269, 6.23, 17.698], [2.033, 1.169, 17.927], [3.05, 10.042, 17.857], [5.803, 2.477, 17.892], [3.855, 7.512, 17.944], [4.742, 4.928, 17.99], [6.399, 11.372, 18.551], [7.027, 4.39, 19.354], [3.303, 3.095, 19.373], [7.891, 1.862, 19.402], [6.132, 6.902, 19.272], [2.403, 5.58, 19.404], [5.254, 9.447, 19.223], [1.567, 8.142, 19.24], [4.305, 0.636, 19.305], [0.647, 10.662, 19.29], [4.763, 5.004, 20.777], [1.132, 3.746, 20.942], [5.607, 2.505, 20.761], [3.859, 7.529, 20.731], [0.261, 6.235, 20.832], [2.956, 10.06, 20.699], [7.386, 8.756, 20.728], [2.078, 1.241, 20.873], [6.47, 11.305, 20.82], [2.649, 5.663, 22.299], [6.825, 4.29, 22.467], [3.524, 3.17, 22.328], [1.64, 8.143, 22.136], [6.03, 6.827, 22.21], [0.646, 10.646, 22.176], [5.156, 9.429, 22.116], [7.728, 1.85, 22.286], [4.329, 0.676, 22.369]]}}, {"contact_face": "(110)", "contact_strains_percent": [2.4, 2.4], "area_angstrom2": 45.3, "formula": "Be30Pd40Te28", "electron_barrier_eV": 1.8, "hole_barrier_eV": 0.61, "interface_energy_J_per_m2": -0.41, "k_mesh": [4, 4, 1], "largest_force_eV_per_angstrom": 0.061, "relaxation_settled": true, "thickest_mixed_layer_angstrom": 4.7, "contact_atoms": 40, "contact_atoms_over_3.6_angstrom_from_the_semiconductors": 12, "structure_from_the_learned_potential": {"lattice_angstrom": [[4.002, 5.66, 0.0], [-4.002, 5.66, 0.0], [1.177, 3.702, 40.933]], "species": ["Pd", "Pd", "Pd", "Pd", "Be", "Be", "Pd", "Pd", "Be", "Pd", "Te", "Te", "Pd", "Pd", "Pd", "Be", "Pd", "Be", "Pd", "Te", "Te", "Te", "Te", "Be", "Be", "Be", "Be", "Te", "Te", "Te", "Te", "Be", "Be", "Te", "Te", "Be", "Be", "Te", "Te", "Be", "Be", "Te", "Te", "Be", "Be", "Te", "Te", "Be", "Be", "Te", "Te", "Be", "Be", "Te", "Te", "Be", "Be", "Te", "Te", "Be", "Be", "Be", "Be", "Te", "Te", "Te", "Te", "Pd", "Pd", "Pd", "Pd", "Be", "Be", "Be", "Pd", "Pd", "Pd", "Pd", "Pd", "Pd", "Pd", "Pd", "Pd", "Pd", "Pd", "Pd", "Pd", "Pd", "Pd", "Pd", "Pd", "Pd", "Pd", "Pd", "Pd", "Pd", "Pd", "Pd"], "cartesian_positions_angstrom": [[2.776, 5.662, -17.861], [-1.146, 5.626, -17.779], [-1.382, 2.834, -17.663], [-0.938, 8.469, -17.633], [0.709, 10.154, -17.09], [0.694, 6.846, -17.029], [-3.183, 6.854, -16.506], [0.866, 4.161, -16.499], [-1.358, 4.381, -15.888], [0.99, 8.598, -15.339], [2.471, 6.185, -15.229], [-1.654, 8.253, -14.932], [-0.3, 6.018, -14.782], [-0.387, 2.781, -14.314], [-3.032, 5.671, -14.05], [-2.002, 3.858, -13.122], [1.544, 7.278, -12.761], [-0.22, 1.302, -12.414], [1.624, 2.646, -12.314], [0.059, 4.831, -12.27], [-0.078, 9.99, -11.966], [2.047, 7.089, -10.046], [-2.027, 7.091, -9.977], [0.002, 5.746, -9.958], [0.034, 11.305, -9.881], [2.018, 8.521, -8.017], [-2.022, 8.503, -7.993], [0.0, 4.263, -8.025], [-0.003, 9.869, -7.96], [-2.001, 7.075, -6.004], [2.001, 7.075, -6.004], [-4.002, 5.66, -6.004], [0.0, 5.66, -6.004], [0.0, 9.905, -4.002], [0.0, 4.245, -4.002], [-2.001, 8.49, -4.002], [-2.001, 2.83, -4.002], [-2.001, 7.075, -2.001], [2.001, 7.075, -2.001], [0.0, 0.0, -2.001], [0.0, 5.66, -2.001], [0.0, 9.905, 0.0], [0.0, 4.245, 0.0], [2.001, 2.83, 0.0], [-2.001, 2.83, 0.0], [-2.001, 7.075, 2.001], [2.001, 7.075, 2.001], [-4.002, 5.66, 2.001], [0.0, 5.66, 2.001], [0.0, 9.905, 4.002], [0.0, 4.245, 4.002], [2.001, 2.83, 4.002], [-2.001, 2.83, 4.002], [-2.001, 7.075, 6.004], [2.001, 7.075, 6.004], [-4.002, 5.66, 6.004], [0.0, 5.66, 6.004], [-0.01, 9.896, 7.995], [0.006, 4.238, 7.999], [1.999, 8.525, 8.0], [-2.005, 8.475, 8.017], [0.021, 11.4, 9.904], [-0.034, 5.746, 9.911], [1.997, 7.109, 10.026], [-2.009, 7.144, 10.072], [-0.003, 9.986, 12.047], [-0.028, 4.334, 12.058], [0.396, 7.348, 12.365], [-0.492, 1.71, 12.38], [-2.023, 5.601, 13.161], [1.994, 5.154, 13.463], [1.958, 7.309, 14.093], [-1.991, 7.65, 14.17], [-1.988, 3.948, 14.639], [-0.144, 9.188, 14.68], [0.162, 3.524, 14.686], [0.045, 0.764, 14.909], [-0.07, 6.405, 14.918], [1.995, 7.965, 16.203], [1.999, 5.102, 16.268], [-2.004, 7.938, 16.339], [-2.02, 5.188, 16.364], [0.036, 6.534, 17.68], [-0.009, 9.367, 17.592], [-0.055, 0.879, 17.681], [-0.008, 3.712, 17.583], [-2.011, 7.916, 19.004], [1.995, 5.092, 19.013], [1.992, 7.959, 19.004], [-2.013, 5.113, 19.016], [-0.007, 3.69, 20.332], [0.011, 6.518, 20.41], [-0.009, 9.347, 20.347], [-0.03, 0.861, 20.42], [-2.018, 5.1, 21.689], [-2.011, 7.956, 21.676], [2.005, 5.13, 21.749], [1.991, 7.911, 21.732]]}, "structure_relaxed_in_r2scan": {"lattice_angstrom": [[4.002, 5.66, 0.0], [-4.002, 5.66, 0.0], [1.194, 3.657, 40.929]], "species": ["Pd", "Pd", "Pd", "Pd", "Be", "Be", "Pd", "Pd", "Be", "Pd", "Te", "Te", "Pd", "Pd", "Pd", "Be", "Pd", "Be", "Pd", "Te", "Te", "Te", "Te", "Be", "Be", "Be", "Be", "Te", "Te", "Te", "Te", "Be", "Be", "Te", "Te", "Be", "Be", "Te", "Te", "Be", "Be", "Te", "Te", "Be", "Be", "Te", "Te", "Be", "Be", "Te", "Te", "Be", "Be", "Te", "Te", "Be", "Be", "Te", "Te", "Be", "Be", "Be", "Be", "Te", "Te", "Te", "Te", "Pd", "Pd", "Pd", "Pd", "Be", "Be", "Be", "Pd", "Pd", "Pd", "Pd", "Pd", "Pd", "Pd", "Pd", "Pd", "Pd", "Pd", "Pd", "Pd", "Pd", "Pd", "Pd", "Pd", "Pd", "Pd", "Pd", "Pd", "Pd", "Pd", "Pd"], "cartesian_positions_angstrom": [[2.772, 5.701, -17.848], [-1.177, 5.665, -17.765], [-1.386, 2.873, -17.656], [-0.915, 8.504, -17.607], [0.725, 10.187, -17.049], [0.705, 6.831, -17.041], [-3.202, 6.906, -16.49], [0.844, 4.184, -16.517], [-1.349, 4.418, -15.858], [1.014, 8.626, -15.298], [2.472, 6.206, -15.217], [-1.646, 8.299, -14.943], [-0.266, 6.082, -14.783], [-0.36, 2.801, -14.304], [-2.967, 5.666, -14.064], [-1.989, 3.85, -13.082], [1.574, 7.296, -12.705], [-0.219, 1.285, -12.443], [1.651, 2.551, -12.335], [0.092, 4.805, -12.298], [-0.076, 10.008, -11.976], [2.035, 7.06, -10.01], [-2.032, 7.068, -9.966], [0.002, 5.725, -9.948], [0.031, 11.301, -9.887], [2.006, 8.51, -8.008], [-2.021, 8.492, -7.995], [-0.008, 4.247, -8.015], [-0.01, 9.87, -7.962], [-2.001, 7.075, -6.004], [2.001, 7.075, -6.004], [-4.002, 5.66, -6.004], [0.0, 5.66, -6.004], [0.0, 9.905, -4.002], [0.0, 4.245, -4.002], [-2.001, 8.49, -4.002], [-2.001, 2.83, -4.002], [-2.001, 7.075, -2.001], [2.001, 7.075, -2.001], [0.0, 0.0, -2.001], [0.0, 5.66, -2.001], [0.0, 9.905, 0.0], [0.0, 4.245, 0.0], [2.001, 2.83, 0.0], [-2.001, 2.83, 0.0], [-2.001, 7.075, 2.001], [2.001, 7.075, 2.001], [-4.002, 5.66, 2.001], [0.0, 5.66, 2.001], [0.0, 9.905, 4.002], [0.0, 4.245, 4.002], [2.001, 2.83, 4.002], [-2.001, 2.83, 4.002], [-2.001, 7.075, 6.004], [2.001, 7.075, 6.004], [-4.002, 5.66, 6.004], [0.0, 5.66, 6.004], [-0.011, 9.897, 7.988], [0.006, 4.238, 7.99], [1.999, 8.527, 8.003], [-2.004, 8.476, 8.012], [0.021, 11.388, 9.908], [-0.037, 5.733, 9.908], [1.994, 7.096, 10.031], [-2.01, 7.123, 10.049], [0.009, 9.989, 12.034], [-0.044, 4.337, 12.041], [0.39, 7.347, 12.324], [-0.473, 1.706, 12.339], [-2.024, 5.632, 13.12], [1.991, 5.167, 13.419], [1.961, 7.317, 14.07], [-1.995, 7.656, 14.166], [-1.993, 3.958, 14.579], [-0.15, 9.195, 14.678], [0.16, 3.531, 14.674], [0.036, 0.763, 14.896], [-0.069, 6.411, 14.9], [1.996, 7.964, 16.186], [1.995, 5.106, 16.256], [-2.009, 7.92, 16.318], [-2.022, 5.143, 16.351], [0.025, 6.521, 17.657], [-0.024, 9.357, 17.588], [-0.048, 0.871, 17.663], [0.001, 3.696, 17.578], [-2.017, 7.915, 19.0], [1.993, 5.097, 19.021], [1.993, 7.944, 18.98], [-2.015, 5.103, 19.014], [-0.016, 3.692, 20.344], [-0.014, 6.527, 20.421], [-0.009, 9.353, 20.351], [-0.017, 0.87, 20.45], [-2.012, 5.094, 21.705], [-2.002, 7.984, 21.704], [1.998, 5.153, 21.748], [1.968, 7.925, 21.721]]}}, {"contact_face": "(100)", "contact_strains_percent": [2.4, -3.5], "area_angstrom2": 90.6, "formula": "Be54Pd84Te52", "electron_barrier_eV": 1.97, "hole_barrier_eV": 0.43, "interface_energy_J_per_m2": -0.26, "rough_electron_barriers_at_the_semiconductors_upper_and_lower_faces_from_the_field_in_its_middle_eV": [1.88, 2.06], "depth_of_the_deepest_atom_whose_bonding_differs_from_the_bulks_angstrom": 4.0, "k_mesh": [4, 2, 1], "largest_force_eV_per_angstrom": 0.047, "relaxation_settled": true, "thickest_mixed_layer_angstrom": 2.7, "contact_atoms": 84, "contact_atoms_over_3.6_angstrom_from_the_semiconductors": 34, "structure_from_the_learned_potential": {"lattice_angstrom": [[8.005, 0.0, 0.0], [0.0, 11.32, 0.0], [2.387, 0.061, 39.495]], "species": ["Pd", "Pd", "Pd", "Pd", "Pd", "Pd", "Pd", "Pd", "Pd", "Pd", "Pd", "Pd", "Be", "Be", "Be", "Be", "Be", "Pd", "Pd", "Te", "Pd", "Pd", "Pd", "Pd", "Pd", "Pd", "Pd", "Pd", "Te", "Te", "Pd", "Te", "Be", "Te", "Te", "Be", "Te", "Te", "Be", "Be", "Be", "Be", "Be", "Be", "Te", "Te", "Te", "Te", "Te", "Te", "Te", "Te", "Be", "Be", "Be", "Be", "Te", "Te", "Te", "Te", "Be", "Be", "Be", "Be", "Te", "Te", "Te", "Te", "Be", "Be", "Be", "Be", "Te", "Te", "Te", "Te", "Be", "Be", "Be", "Be", "Te", "Te", "Te", "Te", "Be", "Be", "Be", "Be", "Te", "Te", "Te", "Te", "Be", "Be", "Be", "Be", "Te", "Te", "Te", "Te", "Be", "Be", "Be", "Be", "Te", "Te", "Te", "Te", "Be", "Be", "Be", "Be", "Be", "Be", "Be", "Te", "Te", "Te", "Te", "Pd", "Te", "Te", "Te", "Te", "Pd", "Be", "Be", "Pd", "Be", "Be", "Pd", "Pd", "Pd", "Pd", "Pd", "Pd", "Pd", "Pd", "Pd", "Pd", "Be", "Be", "Pd", "Pd", "Pd", "Pd", "Pd", "Pd", "Pd", "Pd", "Pd", "Pd", "Pd", "Pd", "Pd", "Pd", "Pd", "Pd", "Pd", "Pd", "Pd", "Pd", "Pd", "Pd", "Pd", "Pd", "Pd", "Pd", "Pd", "Pd", "Pd", "Pd", "Pd", "Pd", "Pd", "Pd", "Pd", "Pd", "Pd", "Pd", "Pd", "Pd", "Pd", "Pd", "Pd", "Pd", "Pd", "Pd", "Pd", "Pd"], "cartesian_positions_angstrom": [[7.888, 7.076, -15.726], [3.906, 3.228, -15.762], [1.898, 1.43, -15.753], [5.913, 1.417, -15.758], [3.905, 10.882, -15.699], [5.836, 5.129, -15.648], [7.917, 10.872, -15.669], [7.866, 3.312, -15.618], [5.896, 9.02, -15.545], [1.855, 5.084, -15.515], [1.915, 8.989, -15.483], [3.85, 7.07, -15.444], [5.965, 7.035, -14.533], [7.936, 8.966, -14.443], [1.68, 6.951, -14.372], [3.836, 5.001, -14.338], [3.976, 1.398, -14.293], [7.933, 1.407, -13.75], [5.713, 3.171, -13.637], [3.964, 9.104, -13.565], [2.287, 3.023, -13.572], [5.68, 11.1, -13.546], [7.522, 5.639, -13.492], [2.239, 11.144, -13.526], [4.702, 6.432, -12.712], [6.618, 8.391, -12.657], [1.476, 8.421, -12.606], [2.033, 5.631, -12.519], [0.029, 3.476, -12.196], [7.978, 10.649, -12.136], [4.003, 1.271, -11.872], [4.056, 3.986, -11.825], [0.042, 6.785, -11.588], [6.055, 7.17, -10.184], [2.049, 7.238, -10.158], [4.034, 5.821, -10.027], [1.995, 1.461, -9.892], [6.015, 1.464, -9.889], [8.005, 11.43, -9.818], [4.005, 0.242, -9.65], [6.017, 8.462, -8.041], [1.976, 8.483, -7.994], [1.956, 2.961, -7.927], [6.052, 2.962, -7.924], [4.006, 4.33, -8.02], [7.999, 9.868, -8.001], [4.003, 9.839, -8.008], [8.008, 4.357, -8.06], [6.004, 7.075, -6.004], [6.004, 1.415, -6.004], [2.001, 7.075, -6.004], [2.001, 1.415, -6.004], [0.0, 0.0, -6.004], [0.0, 5.66, -6.004], [4.002, 0.0, -6.004], [4.002, 5.66, -6.004], [0.0, 9.905, -4.002], [0.0, 4.245, -4.002], [4.002, 9.905, -4.002], [4.002, 4.245, -4.002], [2.001, 2.83, -4.002], [2.001, 8.49, -4.002], [6.004, 2.83, -4.002], [6.004, 8.49, -4.002], [2.001, 1.415, -2.001], [2.001, 7.075, -2.001], [6.004, 1.415, -2.001], [6.004, 7.075, -2.001], [4.002, 5.66, -2.001], [4.002, 0.0, -2.001], [0.0, 5.66, -2.001], [0.0, 0.0, -2.001], [4.002, 4.245, 0.0], [4.002, 9.905, 0.0], [0.0, 4.245, 0.0], [0.0, 9.905, 0.0], [6.004, 8.49, 0.0], [6.004, 2.83, 0.0], [2.001, 8.49, 0.0], [2.001, 2.83, 0.0], [6.004, 7.075, 2.001], [6.004, 1.415, 2.001], [2.001, 7.075, 2.001], [2.001, 1.415, 2.001], [0.0, 0.0, 2.001], [0.0, 5.66, 2.001], [4.002, 0.0, 2.001], [4.002, 5.66, 2.001], [0.0, 9.905, 4.002], [0.0, 4.245, 4.002], [4.002, 9.905, 4.002], [4.002, 4.245, 4.002], [2.001, 2.83, 4.002], [2.001, 8.49, 4.002], [6.004, 2.83, 4.002], [6.004, 8.49, 4.002], [2.001, 1.415, 6.004], [2.001, 7.075, 6.004], [6.004, 1.415, 6.004], [6.004, 7.075, 6.004], [4.002, 5.66, 6.004], [4.002, 0.0, 6.004], [0.0, 5.66, 6.004], [0.0, 0.0, 6.004], [4.003, 9.994, 8.047], [4.007, 4.221, 7.985], [0.022, 4.225, 7.978], [7.97, 9.928, 8.033], [6.018, 2.873, 7.933], [5.941, 8.58, 7.95], [2.064, 8.598, 7.98], [1.996, 2.82, 7.998], [0.149, 5.741, 9.825], [4.131, 5.728, 9.84], [7.671, 0.219, 9.852], [5.545, 1.47, 9.931], [2.149, 7.089, 10.001], [6.142, 7.073, 9.998], [1.65, 1.535, 10.083], [6.482, 11.385, 11.981], [4.269, 9.484, 12.12], [0.296, 9.414, 12.132], [4.244, 4.778, 12.162], [0.229, 4.802, 12.157], [6.287, 2.822, 12.171], [0.28, 1.555, 12.157], [4.466, 1.39, 12.26], [2.435, 0.49, 12.356], [6.242, 7.18, 12.569], [2.254, 7.186, 12.596], [4.247, 7.148, 13.682], [0.259, 7.134, 13.691], [2.248, 5.163, 13.783], [6.243, 5.174, 13.789], [2.292, 9.168, 13.82], [6.283, 9.108, 13.818], [4.064, 2.851, 13.904], [0.416, 2.899, 13.946], [0.286, 11.289, 13.998], [4.428, 11.259, 14.029], [6.339, 1.466, 14.323], [2.264, 1.412, 14.555], [4.263, 5.205, 15.764], [6.262, 3.273, 15.835], [0.255, 5.208, 15.771], [0.279, 9.034, 15.797], [4.291, 9.028, 15.804], [2.268, 7.13, 15.78], [6.27, 7.124, 15.784], [2.294, 10.931, 15.951], [2.269, 3.325, 15.956], [6.309, 10.964, 15.961], [4.28, 1.476, 16.137], [0.28, 1.478, 16.146], [0.255, 3.453, 17.914], [4.285, 3.453, 17.911], [2.267, 5.305, 17.827], [0.268, 7.123, 17.786], [6.27, 5.286, 17.798], [4.273, 7.119, 17.788], [2.277, 8.949, 17.845], [0.28, 10.814, 17.93], [6.279, 8.954, 17.831], [4.285, 10.813, 17.927], [2.281, 1.468, 17.987], [6.276, 1.487, 17.989], [0.26, 5.316, 19.861], [4.274, 5.315, 19.862], [2.272, 7.125, 19.874], [0.275, 8.943, 19.868], [6.271, 7.125, 19.848], [4.273, 8.94, 19.87], [2.282, 10.845, 19.865], [0.275, 1.467, 19.845], [6.278, 10.822, 19.855], [4.278, 1.468, 19.852], [2.274, 3.424, 19.833], [6.271, 3.435, 19.862], [0.244, 7.138, 21.896], [4.287, 7.124, 21.922], [2.284, 9.021, 21.868], [0.283, 10.874, 21.805], [6.268, 8.976, 21.868], [4.28, 10.865, 21.827], [2.285, 1.495, 21.784], [0.277, 3.376, 21.78], [6.277, 1.442, 21.752], [4.263, 3.39, 21.805], [2.27, 5.231, 21.841], [6.25, 5.29, 21.884]]}, "structure_relaxed_in_r2scan": {"lattice_angstrom": [[8.005, 0.0, 0.0], [0.0, 11.32, 0.0], [2.396, 0.044, 39.505]], "species": ["Pd", "Pd", "Pd", "Pd", "Pd", "Pd", "Pd", "Pd", "Pd", "Pd", "Pd", "Pd", "Be", "Be", "Be", "Be", "Be", "Pd", "Pd", "Te", "Pd", "Pd", "Pd", "Pd", "Pd", "Pd", "Pd", "Pd", "Te", "Te", "Pd", "Te", "Be", "Te", "Te", "Be", "Te", "Te", "Be", "Be", "Be", "Be", "Be", "Be", "Te", "Te", "Te", "Te", "Te", "Te", "Te", "Te", "Be", "Be", "Be", "Be", "Te", "Te", "Te", "Te", "Be", "Be", "Be", "Be", "Te", "Te", "Te", "Te", "Be", "Be", "Be", "Be", "Te", "Te", "Te", "Te", "Be", "Be", "Be", "Be", "Te", "Te", "Te", "Te", "Be", "Be", "Be", "Be", "Te", "Te", "Te", "Te", "Be", "Be", "Be", "Be", "Te", "Te", "Te", "Te", "Be", "Be", "Be", "Be", "Te", "Te", "Te", "Te", "Be", "Be", "Be", "Be", "Be", "Be", "Be", "Te", "Te", "Te", "Te", "Pd", "Te", "Te", "Te", "Te", "Pd", "Be", "Be", "Pd", "Be", "Be", "Pd", "Pd", "Pd", "Pd", "Pd", "Pd", "Pd", "Pd", "Pd", "Pd", "Be", "Be", "Pd", "Pd", "Pd", "Pd", "Pd", "Pd", "Pd", "Pd", "Pd", "Pd", "Pd", "Pd", "Pd", "Pd", "Pd", "Pd", "Pd", "Pd", "Pd", "Pd", "Pd", "Pd", "Pd", "Pd", "Pd", "Pd", "Pd", "Pd", "Pd", "Pd", "Pd", "Pd", "Pd", "Pd", "Pd", "Pd", "Pd", "Pd", "Pd", "Pd", "Pd", "Pd", "Pd", "Pd", "Pd", "Pd", "Pd", "Pd"], "cartesian_positions_angstrom": [[7.878, 7.079, -15.745], [3.906, 3.225, -15.737], [1.901, 1.443, -15.753], [5.904, 1.432, -15.751], [3.901, 10.918, -15.687], [5.829, 5.147, -15.631], [7.91, 10.902, -15.666], [7.864, 3.326, -15.603], [5.899, 9.037, -15.555], [1.852, 5.101, -15.511], [1.886, 9.007, -15.491], [3.835, 7.083, -15.392], [5.996, 7.059, -14.552], [7.917, 8.976, -14.446], [1.639, 6.988, -14.394], [3.818, 4.976, -14.344], [3.978, 1.424, -14.28], [7.93, 1.425, -13.738], [5.747, 3.228, -13.64], [3.962, 9.139, -13.581], [2.251, 3.064, -13.568], [5.718, 11.102, -13.567], [7.598, 5.654, -13.514], [2.193, 11.14, -13.545], [4.857, 6.293, -12.746], [6.601, 8.393, -12.648], [1.468, 8.43, -12.597], [2.135, 5.701, -12.578], [0.025, 3.513, -12.173], [7.973, 10.635, -12.114], [3.987, 1.24, -11.888], [4.047, 3.937, -11.805], [0.046, 6.769, -11.576], [6.051, 7.092, -10.192], [2.045, 7.177, -10.158], [4.018, 5.75, -10.036], [1.991, 1.46, -9.892], [6.012, 1.46, -9.894], [7.998, 11.442, -9.804], [4.003, 0.229, -9.639], [6.013, 8.456, -8.049], [1.977, 8.491, -7.993], [1.961, 2.944, -7.924], [6.045, 2.943, -7.924], [4.004, 4.318, -8.004], [7.996, 9.863, -8.007], [4.004, 9.837, -8.004], [8.008, 4.33, -8.039], [6.004, 7.075, -6.004], [6.004, 1.415, -6.004], [2.001, 7.075, -6.004], [2.001, 1.415, -6.004], [0.0, 0.0, -6.004], [0.0, 5.66, -6.004], [4.002, 0.0, -6.004], [4.002, 5.66, -6.004], [0.0, 9.905, -4.002], [0.0, 4.245, -4.002], [4.002, 9.905, -4.002], [4.002, 4.245, -4.002], [2.001, 2.83, -4.002], [2.001, 8.49, -4.002], [6.004, 2.83, -4.002], [6.004, 8.49, -4.002], [2.001, 1.415, -2.001], [2.001, 7.075, -2.001], [6.004, 1.415, -2.001], [6.004, 7.075, -2.001], [4.002, 5.66, -2.001], [4.002, 0.0, -2.001], [0.0, 5.66, -2.001], [0.0, 0.0, -2.001], [4.002, 4.245, 0.0], [4.002, 9.905, 0.0], [0.0, 4.245, 0.0], [0.0, 9.905, 0.0], [6.004, 8.49, 0.0], [6.004, 2.83, 0.0], [2.001, 8.49, 0.0], [2.001, 2.83, 0.0], [6.004, 7.075, 2.001], [6.004, 1.415, 2.001], [2.001, 7.075, 2.001], [2.001, 1.415, 2.001], [0.0, 0.0, 2.001], [0.0, 5.66, 2.001], [4.002, 0.0, 2.001], [4.002, 5.66, 2.001], [0.0, 9.905, 4.002], [0.0, 4.245, 4.002], [4.002, 9.905, 4.002], [4.002, 4.245, 4.002], [2.001, 2.83, 4.002], [2.001, 8.49, 4.002], [6.004, 2.83, 4.002], [6.004, 8.49, 4.002], [2.001, 1.415, 6.004], [2.001, 7.075, 6.004], [6.004, 1.415, 6.004], [6.004, 7.075, 6.004], [4.002, 5.66, 6.004], [4.002, 0.0, 6.004], [0.0, 5.66, 6.004], [0.0, 0.0, 6.004], [3.999, 9.977, 8.041], [4.016, 4.221, 7.981], [0.034, 4.235, 7.982], [7.97, 9.916, 8.023], [6.038, 2.886, 7.932], [5.945, 8.569, 7.946], [2.062, 8.583, 7.972], [2.009, 2.83, 7.988], [0.135, 5.749, 9.83], [4.126, 5.724, 9.838], [7.703, 0.201, 9.845], [5.586, 1.438, 9.892], [2.144, 7.084, 9.994], [6.126, 7.076, 9.985], [1.685, 1.504, 10.069], [6.468, 11.378, 11.968], [4.24, 9.535, 12.119], [0.3, 9.437, 12.125], [4.218, 4.751, 12.157], [0.234, 4.775, 12.152], [6.269, 2.819, 12.172], [0.27, 1.541, 12.124], [4.447, 1.386, 12.222], [2.424, 0.438, 12.334], [6.238, 7.199, 12.555], [2.25, 7.204, 12.586], [4.244, 7.158, 13.696], [0.248, 7.141, 13.704], [2.24, 5.173, 13.788], [6.23, 5.18, 13.778], [2.281, 9.162, 13.84], [6.274, 9.121, 13.826], [4.076, 2.835, 13.912], [0.409, 2.869, 13.936], [0.27, 11.315, 14.004], [4.428, 11.295, 14.043], [6.324, 1.474, 14.342], [2.271, 1.402, 14.555], [4.255, 5.209, 15.74], [6.264, 3.286, 15.828], [0.254, 5.214, 15.749], [0.267, 9.038, 15.787], [4.286, 9.034, 15.789], [2.263, 7.133, 15.787], [6.264, 7.127, 15.778], [2.286, 10.938, 15.958], [2.263, 3.321, 15.951], [6.303, 10.972, 15.968], [4.276, 1.487, 16.154], [0.279, 1.481, 16.154], [0.25, 3.466, 17.918], [4.287, 3.469, 17.918], [2.265, 5.3, 17.825], [0.268, 7.122, 17.795], [6.266, 5.294, 17.795], [4.267, 7.119, 17.793], [2.276, 8.949, 17.853], [0.277, 10.809, 17.941], [6.275, 8.95, 17.835], [4.281, 10.808, 17.932], [2.28, 1.475, 17.997], [6.275, 1.494, 18.0], [0.255, 5.318, 19.878], [4.277, 5.319, 19.879], [2.27, 7.122, 19.884], [0.272, 8.935, 19.882], [6.27, 7.125, 19.861], [4.275, 8.932, 19.886], [2.282, 10.836, 19.864], [0.272, 1.472, 19.855], [6.275, 10.808, 19.861], [4.279, 1.474, 19.86], [2.273, 3.44, 19.831], [6.271, 3.456, 19.869], [0.228, 7.132, 21.918], [4.297, 7.117, 21.94], [2.281, 9.013, 21.874], [0.289, 10.873, 21.815], [6.264, 8.973, 21.903], [4.275, 10.865, 21.837], [2.286, 1.496, 21.776], [0.276, 3.382, 21.804], [6.276, 1.441, 21.744], [4.264, 3.397, 21.828], [2.272, 5.23, 21.853], [6.247, 5.294, 21.922]]}}], "notes_on_the_results": {"notes": ["at hole barriers under 0.00 eV the Fermi level is inside r²SCAN's own valence band, whose holes may hold the barrier up", "in all of its cells the two crystals have mixed, so the interface isn't abrupt: the barrier there is that of the mixed layer found, and not of the contact's own crystal and face, and the interface energy includes the heat of that reaction, as far as this thin cell and short search let it go", "the search could add or remove atoms at the chemical potentials given, as if from a reservoir, and the interface energy includes what that gained; had the two crystals been their only source, with pure elements left over, the same cells would give −0.36 J/m², or less if those elements reacted in turn"]}, "run_times": ["structure search with the learned potential PET-MAD, 8 runs (98 to 204 atoms): 511 to 1,068 s each on 16 vCPUs (AMD EPYC, Intel Xeon).", "r²SCAN relaxation in our DFT code, 4 runs (98 to 194 atoms): 80 to 549 s each on 16 vCPUs (AMD EPYC).", "r²SCAN single point in our DFT code (100 atoms): 590 s on 16 vCPUs (AMD EPYC).", "r²SCAN single point in our DFT code, 2 runs (190 to 194 atoms): 204 to 230 s each on 60 vCPUs (AMD EPYC, Intel Xeon).", "r²SCAN single point in our DFT code (98 atoms): 274 s on 16 vCPUs (Intel Xeon)."]}